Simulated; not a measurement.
{"fragment": "H", "formula": "H", "covered_by": "Sc*, 12 in the cell, or 10.3 a nm²", "face": "Al₃Sc(111)", "about": "Part of a network of reactions for the thermal atomic layer deposition of Al3Sc on itself. The slab was cut from the crystal at rev-vdW-DF2's lattice (a = 4.094 Å), and is 7.3 Å thick, with its lowest 50% of atoms held and Al and Sc outermost. In rev-vdW-DF2 it had the lowest surface energy of 9 endings of 5 low-index faces that aren't polar, each in its smallest cell, at chemical potentials midway between those of the film's equilibria with its two neighbouring solids. In rev-vdW-DF2's tests of this slab with Cl, CO and an adatom, a finer k-mesh than the energies' moved an energy of adsorption by up to 0.03 eV (2.3%), a wider cell (where the site was the same) by 0.04 eV (2.8%), and more held layers by 0.11 eV (7.6%), where the percentages are of those energies' mean size.", "method": "Plane-wave PAW DFT in our DFT code. rev-vdW-DF2 made the structures and vibrations, from starts that learned potentials proposed, and r²SCAN+rVV10, optB88-vdW and RPBE are single points on those structures. optB88-vdW is close kin to rev-vdW-DF2, so their agreement shows little. RPBE has no dispersion, so it binds large fragments too weakly, to the slab and to each other. A star marks what is adsorbed. Energies are electronic, with no zero-point energy unless they say so. PET-MAD ran with D3 dispersion. The slab is Al48Sc16, with its lowest 32 atoms held, in a cell of 1.16 nm² by 22.5 Å, with a dipole correction. Its k-mesh is 2×2 shifted for structures and 3×3 shifted for energies, which are extrapolated from a Gaussian smearing of 0.2 eV. Each energy had a search for lower electronic states. rev-vdW-DF2's also tested for a magnet, and the other methods have spin only where it found one. But r²SCAN+rVV10, which favours magnets, was tried with spin on this layer in any case. In a bond or a structure the slab's atoms are marked (s) and the layer's (l), and z is from the slab's highest atom under the layer alone. Atoms count as bonded within 1.22 times the sum of their covalent radii plus 0.1 Å, and hollows of different stacking aren't told apart. Wavenumbers are with the slab held still, so by the reduced mass the stretch of a bond to one of its atoms is too low, by up to about half where that atom is much the lighter. The layer is held still too, so the stretch of a heavy atom's bond to one of its light atoms can be several times too low. The layer serves as the surface. Its atoms stay near their places in the lowest arrangement found in which all touch the slab, and none of the slab's moves by over about 1.8 Å. Each energy is taken against that layer alone. Whatever the equation names is added to the whole layer. Whether such a layer would form, or last at a process's temperature, isn't tested here.", "the_layer_alone_in_rev-vdW-DF2": {"copies_by_their_bonds": {"Sc to 3 Al": 8, "Sc to 1 Sc": 4}, "contacts_of_bonding_length_between_copies": {"Sc–Sc": 36}}, "known_errors": ["Against 9 binding energies of H, O and small molecules on Ru, Rh and Ir, derived from measurements, the mean absolute error was 0.33 eV (29% of the mean size) in rev-vdW-DF2, 0.49 (43%) in r²SCAN+rVV10, 0.33 (29%) in optB88-vdW and 0.29 (25%) in RPBE. In rev-vdW-DF2, all of them were too strong. RPBE's error is mostly that of NH₃ and two alkanes, which it binds too weakly or not at all. In rev-vdW-DF2, 7 differences between them of over 0.2 eV (0.61 on average) were 25% off, and 100% had the right sign. So rev-vdW-DF2 missed our pass mark (0.2 eV and 25%, with differences under 50% off and 85% right in sign). Trends between faces are barely tested. No measured case had a halogen, a precursor or a large ligand, or was on Mo or a compound.", "That check is of clean faces. Among spectators only two values were checked, water's binding among O on Ru and CO's barrier to burning among O on Rh (with 0.44 of a layer, against the measured 0.5), and the mean absolute error was 0.18 eV (20% of the mean size) in rev-vdW-DF2, 0.33 (37%) in r²SCAN+rVV10, 0.18 (21%) in optB88-vdW and 0.27 (30%) in RPBE. These are too few for a pass.", "A lower arrangement may exist. A fragment that is no step's reactant has seldom had such a start.", "Of 161 random states and tops on covered faces, a search twice as long from another seed found one lower by over 0.1 eV for 29 (18%), by 1.12 eV at most, and only a higher one for 25. It found one for 1 of the 2 that had none.", "In 14 random cases with no spin in the narrower cells, VASP's r²SCAN+rVV10 gave the saddles' heights over their two ends within 0.008 eV of this program's on average (1.0% of their mean size), and 0.04 eV at worst."], "search": "The learned potential PET-MAD relaxed 32 starts. Another learned potential relaxed the lowest again, with more starts. DFT relaxed 2 of the proposed structures.", "reaction": "0.5 H2(g) → H*", "its_energy_eV": {"covered": {"rev-vdW-DF2": -1.05, "r²SCAN+rVV10": -1.13, "optB88-vdW": -1.09, "RPBE": -0.89, "range": "0.24 eV, 23% of their mean size (0.08 eV without RPBE)", "signs": "agree"}, "clean": {"rev-vdW-DF2": -0.43, "r²SCAN+rVV10": -0.51, "optB88-vdW": -0.43, "RPBE": -0.3}}, "rise_from_the_clean_face_eV": {"rev-vdW-DF2": -0.62, "r²SCAN+rVV10": -0.63, "optB88-vdW": -0.65, "RPBE": -0.59, "range": "0.06 eV, 10% of their mean size (0.03 eV without RPBE)", "signs": "agree"}, "in_rev-vdW-DF2": {"bonded": "H to 3 Sc", "bonded_on_the_clean_face": "H to 2 Al and 1 Sc", "bonds_to_the_slab_Å": {"H1–Sc(l)": [2.08, 2.08, 2.08]}, "bader_charge_e": -0.79, "work_function_eV": {"the_layer_alone": 3.72, "with_it": 3.7}, "wavenumbers_cm-1": "733 942 979", "structure_Å": "H1 0.00 0.00 3.45; Sc(l) 1.04 -1.40 2.32; Sc(l) -1.77 0.23 2.37; Sc(l) 1.01 1.75 2.98"}, "doubts": ["Some of these results are doubtful; see the notes after them."], "notes_on_the_results": {"doubts": ["H* has a moment in r²SCAN+rVV10 that differs from rev-vdW-DF2's by over 2 μB, so that energy may include the slab's own magnetism.", "H* had the program's warning on its electronic state: density in vacuum.", "The layer alone has a moment in r²SCAN+rVV10 that differs from rev-vdW-DF2's by over 2 μB, so that energy may include the slab's own magnetism.", "The layer alone had the program's warning on its electronic state: density in vacuum."]}, "run_times": ["a search for a fragment's layers with the learned potential PET-MAD (84 atoms): 1,214 s on 16 vCPUs (AMD EPYC).", "anneals by molecular dynamics, and relaxations with a learned potential, and not DFT (76 atoms): 94 s on one shared H100.", "relaxations with a learned potential, and not DFT, 2 runs (76 to 77 atoms): 1 to 5 s each on one shared H100.", "rev-vdW-DF2 relaxation of a slab in our DFT code, 7 runs (76 to 77 atoms): 47 to 487 s each on 16 vCPUs (AMD EPYC, Intel Xeon).", "rev-vdW-DF2 single point on a slab in our DFT code, with a search for lower electronic states, 4 runs (76 to 77 atoms): 39 to 711 s each on 16 vCPUs (AMD EPYC, Intel Xeon).", "a search for a fragment's poses with the learned potential PET-MAD (77 atoms): 56 s on 16 vCPUs (AMD EPYC).", "r²SCAN+rVV10 single point on a slab in our DFT code, with a search for lower electronic states, 4 runs (76 to 77 atoms): 95 to 1,362 s each on 16 vCPUs (AMD EPYC, Intel Xeon).", "optB88-vdW single point on a slab in our DFT code, with a search for lower electronic states, 2 runs (76 to 77 atoms): 53 to 92 s each on 16 vCPUs (AMD EPYC, Intel Xeon).", "RPBE single point on a slab in our DFT code, with a search for lower electronic states, 2 runs (76 to 77 atoms): 37 to 61 s each on 16 vCPUs (Intel Xeon).", "rev-vdW-DF2 force constants of an adsorbate by finite differences in our DFT code (77 atoms): 122 s on 16 vCPUs (Intel Xeon)."]}